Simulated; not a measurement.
{"molecule": "MgEt2", "what": "The cross section and rate for the ionisation of diethylmagnesium by electrons, with its polarisability, in the gas", "formula": "C4H10Mg", "ligands": {"Et": "ethyl"}, "about": "Each species is calculated as one molecule in vacuum, in its lowest form found. Molecules are chosen to fill series, and some have never been made.", "series": ["The ions of MEt2, in the gas", "The ions of MgEtX, in the gas", "The ions of MgX2, in the gas", "The ions of MgH₂₋ₙEtₙ, in the gas", "The ions of MgEt₂₋ₙClₙ, in the gas", "The ions of MgEt₂₋ₙ(NH2)ₙ, in the gas", "The ions of MgEt₂₋ₙ(OH)ₙ, in the gas"], "method": {"structure": "The lowest form found of the neutral, a singlet, from starts that the learned potential OrbMol-v2 proposed. It was relaxed in ωB97X-D3(BJ), in PySCF.", "cross_section": "The binary-encounter-Bethe (BEB) model of Kim and Rudd (Phys. Rev. A 50, 3954), a formula with no fitted constant, on the binding and kinetic energies of Hartree–Fock orbitals from PySCF 2.15.1. Those are in def2-TZVP. The level with the largest share (98%) of the orbital that ωB97X-D3(BJ)'s ion lacks is moved to ωB97M-V's vertical ionisation energy, as is any that lies above that, and the others keep Hartree–Fock's energies, which are often too deep. The rates depend strongly on those levels, so they're rougher than the peak. It's the total over all the ions that a collision gives, but leaves out excitation followed by autoionisation. Orbitals of like energies are listed together. Atoms beyond Ne have that basis uncontracted, and SBKJC core potentials, after Huo and Kim (Chem. Phys. Lett. 319, 576). Ionisation from those cores is left out.", "on_G₀W₀'s_levels": "The same sum, on ωB97X-D3(BJ)'s orbitals in that basis, with their binding energies from PySCF's G₀W₀ (density-fitted, by analytic continuation), and with no level moved. Each estimates a band of the photoelectron spectrum, without spin–orbit coupling, though beyond about 20 eV a real band often breaks up into satellites. Levels that DFT puts deeper than 40 eV only keep DFT's energies, and are marked so. A level's make-up is Löwdin's, in the free atoms' orbitals.", "dipole_and_polarisability": "ωB97M-V without its VV10 term, in PySCF, with all electrons in x2c-TZVPPall and diffuse functions. The polarisability is the electronic part alone, from the dipole in small static fields."}, "checks_against_measurements": ["On 13 measured peak cross sections of main-group molecules (etchants, CO2 and halides of Si, Ga, Ge and Sn), BEB on Hartree–Fock's levels is off by a mean of 1.54 Å² (20.6%), and it misses the limits that were set beforehand (20% in values, 50% in their differences, and 85% of those with the right sign). Its mean signed error is -9.8%, and its largest is 3.71 Å². Its differences between related molecules are 38% off, and 10 of the 11 that are clearly not zero have the right sign. On those 13, BEB on G₀W₀'s levels is off by 22.7%, and misses the limits too. On 7 more (alcohols, oxides of nitrogen and C2H2), which are too few to judge, the two are off by 12.5% and 20.6%, or 16.1% and 19.5% with a rough value for SiMe4.", "The rates, and the cross sections away from the peak, aren't checked.", "On 240 measured photoelectron bands up to 20 eV, of 50 small closed-shell molecules with no metal (matched in order), G₀W₀ is off by a mean of 0.24 eV (1.6%) and at most 1.0 eV, which passes the limit of 3% that was set beforehand. On 58 measured first bands of closed shells, many with heavy atoms, G₀W₀ is off by a mean of 0.15 eV (1.3%) and at most 0.5 eV, which passes the limit of 3% that was set beforehand. Radicals' aren't checked.", "On 16 measured polarisabilities (of hydrides, halides, three metallocenes and OsO4), ωB97M-V is off by a mean of 0.31 Å³ (3.6%), which passes the limit of 6% that was set beforehand, as do its trends. It had no case like this one, so this counts as unchecked."], "vertical_ionisation_energy_eV": {"ωB97M-V": 8.06, "PBE0-D3(BJ)": 7.71, "r²SCAN-D4": 7.53, "B2GP-PLYP-D3(BJ)": 7.94, "CCSD(T)": 8.1}, "Hartree–Fock_orbitals_[binding_eV,kinetic_eV,electrons]": [[8.7, 27.9, 2, "moved to the ionisation energy"], [10.0, 22.8, 2], [12.5, 26.9, 4], [13.1, 31.2, 4], [14.9, 24.5, 4], [15.5, 23.6, 4], [21.7, 32.6, 4], [26.6, 33.9, 4], [304.5, 436.0, 8]], "BEB_cross_section_Å²": {"10 eV": 0.478, "12 eV": 1.26, "15 eV": 2.95, "20 eV": 6.51, "30 eV": 11.2, "50 eV": 14.6, "70 eV": 15.0, "100 eV": 14.3, "200 eV": 10.9, "500 eV": 6.22, "1000 eV": 3.72}, "its_peak": {"eV": 66, "Å²": 15.0}, "BEB_rate_coefficient_for_Maxwellian_electrons_m³_per_s": {"kT = 2 eV": {"value": 7e-16, "with_the_methods'_highest_and_lowest_ionisation_energies": [6.9e-16, 9.1e-16]}, "kT = 3 eV": {"value": 4.5e-15, "with_the_methods'_highest_and_lowest_ionisation_energies": [4.5e-15, 5.3e-15]}, "kT = 5 eV": {"value": 2.5e-14, "with_the_methods'_highest_and_lowest_ionisation_energies": [2.5e-14, 2.7e-14]}, "kT = 10 eV": {"value": 1.2e-13, "with_the_methods'_highest_and_lowest_ionisation_energies": [1.2e-13, 1.2e-13]}}, "on_G₀W₀'s_levels": {"G₀W₀_levels_[binding_eV,kinetic_eV,electrons,make-up]": [[8.3, 28.9, 2, "82% C 2p"], [9.6, 23.0, 2, "64% C 2p, 20% Mg 3s"], [12.0, 27.5, 4, "51% C 2p, 48% H 1s"], [12.3, 31.8, 4, "76% C 2p, 20% H 1s"], [14.1, 24.9, 4, "66% C 2p, 30% H 1s"], [14.6, 24.0, 4, "64% C 2p, 32% H 1s"], [19.4, 33.5, 4, "39% C 2s, 38% H 1s"], [23.3, 34.7, 4, "60% C 2s, 32% H 1s"], [278.6, 435.6, 8, "99% C 1s", "DFT's"]], "BEB_cross_section_Å²": {"10 eV": 0.459, "12 eV": 1.26, "15 eV": 3.41, "20 eV": 7.31, "30 eV": 12.4, "50 eV": 15.9, "70 eV": 16.3, "100 eV": 15.4, "200 eV": 11.7, "500 eV": 6.64, "1000 eV": 3.97}, "its_peak": {"eV": 64, "Å²": 16.3}, "BEB_rate_coefficient_for_Maxwellian_electrons_m³_per_s": {"kT = 2 eV": 7.2e-16, "kT = 3 eV": 4.9e-15, "kT = 5 eV": 2.8e-14, "kT = 10 eV": 1.3e-13}, "agreement": "Its first level, at 8.28 eV, is 3% above ωB97M-V's vertical ionisation energy. Its peak is 9% above that on Hartree–Fock's levels, and its rate at kT = 3 eV is 8% above theirs."}, "in_ωB97M-V": {"dipole_moment_D": 0.44, "mean_polarisability_Å³": 12.2}, "atoms_in_ωB97X-D3(BJ)_Å": "Mg 0.000 0.000 0.000; C -1.769 -1.925 1.653; C -1.401 -0.437 1.497; H -2.202 -2.344 0.727; H -2.509 -2.105 2.454; H -0.889 -2.547 1.895; H -1.024 -0.053 2.464; H -2.322 0.148 1.309; C 1.867 -0.825 -2.323; C 1.401 0.396 -1.507; H 2.344 -1.591 -1.686; H 1.027 -1.324 -2.838; H 2.604 -0.566 -3.105; H 2.284 0.891 -1.057; H 0.983 1.156 -2.196", "run_times": ["ωB97X-D3(BJ) relaxations of a neutral species, with its vibrations, and its single points in four functionals and with spin–orbit coupling, and its ions at that structure, its Hartree–Fock orbitals and its dipole in small fields, in PySCF (15 atoms): 437 s on 4 vCPUs (AMD EPYC).", "ωB97X-D3(BJ) single points of a neutral and its cation, with the neutral's Hartree–Fock orbitals and G0W0 levels, in PySCF (15 atoms): 42 s on 4 vCPUs (AMD EPYC)."]}